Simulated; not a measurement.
{"formula": "Ba3AuSn3", "space_group": "C2/m", "property": "relaxed structure and formation energy", "method": {"name": "r²SCAN", "program": "dft", "known_error": "On alloys and other crystals with few anions or none in our tests, it missed measured formation enthalpies by 0.05 eV per atom and volumes by 1.5% on average. Its competing phases and elements may have used any of our builds. Put on one zero, their energies agreed within 0.13 meV per atom in nine of ten, but about one magnetic run in fifty ended in another state."}, "notes": ["A learned potential took the relaxation's first steps, and DFT finished it. No distortion of lower symmetry was looked for, except any that an order of spins or orbitals brings, so the crystal may be unstable against one.", "The values with spin–orbit coupling rest on a further run, with no atom moved. All the others leave it out.", "The hull is built from a list of measured and predicted phases of these elements, in the same method. Most of those were relaxed by a learned potential and then loosely by DFT, which in a few left the potential's cell as it was.", "In our tests the cohesive energies of 22 transition metals missed by 0.4 eV per atom on average, and a compound carries its elements' errors in proportion.", "The states at the Fermi level are averaged over about 0.1 eV.", "A label such as Ba1 counts that element's sites, in the structure's order.", "The formation energy is relative to bcc Ba, fcc Au and grey Sn.", "Our list of phases has no other structure of this formula, so none was compared.", "r²SCAN puts grey tin, the reference for Sn, about 0.1 eV per atom too far below white tin, the metal (against the real difference in Mehl et al., arXiv:2010.07168). So a metal's formation energy can be about 0.1 eV too high for each Sn atom, as our fit to measured intermetallics also finds, with a wide scatter. That changes its energy above the hull only where elemental Sn is a competing phase."], "values": {"formation_energy_eV_per_atom": -0.801, "energy_above_hull_meV_per_atom": 29, "cohesive_energy_eV_per_atom": 3.56, "band_gap_eV": 0.0, "states_at_fermi_level_per_eV_per_atom": 0.4, "unenhanced_sommerfeld_coefficient_mJ_per_K2_per_mol_of_atoms": 0.95, "density_g_per_cm3": 6.33, "volume_Å3_per_atom": 36.17, "magnetic_order": "none", "formation_energy_with_spin_orbit_eV_per_atom": -0.804, "band_gap_with_spin_orbit_eV": 0.0, "states_at_fermi_level_with_spin_orbit_per_eV_per_atom": 0.4, "dimensions_of_bonding": 3, "is_polar": false, "nearest_neighbours_Å": {"Sn–Sn": 2.84, "Au–Sn": 2.87, "Ba–Sn": 3.47}, "neighbours": {"Ba1": "6 Sn at 3.47 to 3.75 Å, 2 Au at 3.48 Å and 4 Ba (1 at 4.28, 1 at 4.42 and 2 at 4.43 Å)", "Ba2": "7 Sn (4 at 3.61, 2 at 3.65 and 1 at 3.71 Å) and 6 Ba at 4.28 to 4.55 Å", "Ba3": "7 Sn at 3.54 to 3.93 Å and 4 Au (1 at 3.62, 1 at 3.71 and 2 at 3.74 Å)", "Au": "3 Sn (2 at 2.87 and 1 at 2.88 Å) and 6 Ba at 3.48 to 3.74 Å", "Sn1": "1 Sn at 2.84 Å, 2 Au at 2.87 Å and 6 Ba at 3.47 to 3.93 Å", "Sn2": "1 Au at 2.88 Å, 1 Sn at 2.98 Å (Au–Sn–Sn 107°) and 7 Ba at 3.61 to 3.75 Å", "Sn3": "2 Sn at 2.97 and 2.98 Å (109° apart) and 7 Ba (4 at 3.61, 2 at 3.65 and 1 at 3.71 Å)"}, "lowest_mixture_of_other_formulas": [{"formula": "BaSn", "space_group": "Cmcm", "share_of_atoms": 0.571, "formation_energy_eV_per_atom": -0.846, "structure_is_from": "the Materials Project"}, {"formula": "BaAuSn", "space_group": "Imm2", "share_of_atoms": 0.429, "formation_energy_eV_per_atom": -0.807, "structure_is_from": "OQMD"}], "energy_above_that_mixture_meV_per_atom": 29}, "structure": {"cell": {"a": 12.702, "b": 5.028, "c": 16.863, "beta": 109.86}, "sites": [["Ba", "4i", 0.0402, 0, 0.2723], ["Ba", "4i", 0.1739, 0, 0.5793], ["Ba", "4i", 0.3134, 0, 0.8952], ["Au", "4i", 0.4137, 0, 0.1288], ["Sn", "4i", 0.0654, 0, 0.9464], ["Sn", "4i", 0.3343, 0, 0.2695], ["Sn", "4i", 0.4637, 0, 0.575]], "relaxed_in": "r²SCAN", "before_relaxation": {"source": "a calculated one from the Alexandria database", "space_group": "C2/m", "cell": {"a": 12.736, "b": 5.066, "c": 16.928, "beta": 110.07}, "sites": [["Ba", "4i", 0.038, 0, 0.2719], ["Ba", "4i", 0.1747, 0, 0.5794], ["Ba", "4i", 0.3149, 0, 0.8939], ["Au", "4i", 0.4092, 0, 0.1275], ["Sn", "4i", 0.0695, 0, 0.9486], ["Sn", "4i", 0.3313, 0, 0.2697], ["Sn", "4i", 0.4633, 0, 0.5748]]}}, "notes_on_the_results": {"notes": ["The relaxed crystal is itself among the listed phases, one from Alexandria.", "No moments survive from a start with parallel spins."]}, "run_times": {"relaxation_and_ground_state": ["The learned potential PET-MAD, first guess at the structure, which DFT may not use (14 atoms): 12 s on 4 vCPUs (AMD EPYC).", "r²SCAN single point (14 atoms, 25 k-points, spin-polarised): 20 s on 4 vCPUs (AMD EPYC).", "r²SCAN single point, 2 runs (14 atoms, 80 k-points, light settings): 5 s and 11 s (spin-polarised) on 16 vCPUs (AMD EPYC).", "r²SCAN relaxation, 2 runs (14 atoms): 32 s (108 k-points, 8 steps) and 45 s (200 k-points, 5 steps) on 16 vCPUs (AMD EPYC).", "r²SCAN single point with band energies (14 atoms, 108 k-points, bands at 144 k-points): 29 s on 16 vCPUs (AMD EPYC).", "r²SCAN single point with density of states (14 atoms, 54 k-points, 432-point k-mesh for the density of states): 16 s on 16 vCPUs (AMD EPYC).", "r²SCAN+SOC single point with density of states (14 atoms, 54 k-points, 432-point k-mesh for the density of states): 62 s on 16 vCPUs (AMD EPYC).", "Together these used 55 vCPU-minutes."]}}